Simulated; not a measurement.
{"formula": "C8H8CuN14O4", "space_group": "P2_1/c", "property": "Bader charges", "method": {"name": "r²SCAN+rVV10, with Bader's analysis of the density", "program": "our DFT code", "known_error": "In our tests on over 100 crystals, our DFT code's and VASP's mean charges of an element differed by 0.01 e in the median, and by about 0.3 e at most, in perchlorates, where our DFT code's match a calculation with all the electrons."}, "notes": ["Sites are numbered by element in the order of the structure's list, and are given only where an element's atoms differ by 0.05 e or more.", "A Bader charge is not an oxidation state: in a salt it's usually smaller, and in an alloy it also counts how the atoms share the space.", "Our own script averages the atoms' charges, and gives any maximum of the density on a bond between two like atoms of a non-metal or metalloid to those atoms.", "The remaining notes are on the crystal's structure and ground state.", "r²SCAN binds monovalent Cu in oxides too weakly against divalent Cu and the metal, by about 0.1 eV for each Cu atom in our test against measurement. So it makes Cu₂O unstable against CuO and Cu, though the real one is stable.", "Without a U, the gap in r²SCAN+rVV10 of a compound with moments on an open d shell can be several times too narrow.", "r²SCAN+rVV10 can choose the wrong magnetic order, or give one to a crystal that really has none."], "caution": "The crystal's structure or ground state is in some doubt; see the notes after the results.", "structure": {"cell": {"a": 6.098, "b": 13.949, "c": 8.56, "beta": 102.18}, "sites": [["Cu", "2a", 0, 0, 0], ["C", "4e", 0.0596, 0.2003, 0.9999], ["C", "4e", 0.1208, 0.6852, 0.4175], ["C", "4e", 0.238, 0.51, 0.8965], ["C", "4e", 0.3489, 0.5942, 0.3319], ["O", "4e", 0.2337, 0.0287, 0.2681], ["O", "4e", 0.2401, 0.0361, 0.5305], ["N", "4e", 0.1321, 0.1207, 0.9387], ["N", "4e", 0.172, 0.224, 0.4656], ["N", "4e", 0.1887, 0.5921, 0.4145], ["N", "4e", 0.2317, 0.7442, 0.3423], ["N", "4e", 0.2915, 0.1476, 0.864], ["N", "4e", 0.3145, 0.2403, 0.8799], ["N", "4e", 0.3753, 0.6846, 0.2886], ["H", "4e", 0.2164, 0.1074, 0.5089], ["H", "4e", 0.2426, 0.5882, 0.9115], ["H", "4e", 0.444, 0.5341, 0.3031], ["H", "4e", 0.4902, 0.7106, 0.2239]], "relaxed_in": "r²SCAN+rVV10", "starting_structure": "a measured one from the Crystallography Open Database"}, "values": {"mean_charges_e": {"Cu": 1.21, "C": 1.25, "O": -1.24, "N": -0.66, "H": 0.39}, "charges_of_unlike_sites_e": {"C1": 1.09, "C2": 1.1, "C3": 1.67, "C4": 1.12, "N1": -0.76, "N2": -0.76, "N3": -1.29, "N4": -0.7, "N5": -0.09, "N6": -0.17, "N7": -0.89, "H1": 0.64, "H2": 0.12, "H3": 0.22, "H4": 0.56}, "mean_basin_volumes_Å3": {"Cu": 9.9, "C": 7.0, "O": 17.0, "N": 13.4, "H": 3.8}}, "ground_state": {"method": "r²SCAN+rVV10", "program": "our DFT code", "energy_above_hull_meV_per_atom": 261, "magnetic_order": "antiferromagnetic", "kind_of_order_is_decided_in_this_method": false}, "notes_on_the_results": {"notes": ["The remaining notes are on the crystal's structure and ground state.", "Its volume ends 6% smaller than in the measured structure from which it began. The calculation leaves out thermal and zero-point expansion.", "The magnetic order is undecided, since the lowest states are too close to rank with confidence.", "The gap depends on the order: in r²SCAN+rVV10 and on the same k-points, another state, with a net moment of 1.0 μB per formula unit, has a gap that is 0.08 eV narrower."]}, "run_times": {"this_property": ["Our DFT code, r²SCAN+rVV10 single point with Bader charges (70 atoms, 72 k-points, spin-polarised): 4.4 min on 16 vCPUs (Intel Xeon)."]}}